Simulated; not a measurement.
{"formula": "Ba2GaSn3", "space_group": "Cm", "property": "electric field gradients and quadrupole couplings", "method": {"name": "r²SCAN", "program": "dft", "known_error": "In our tests on 74 crystals, 83 quadrupole couplings of various elements lay typically 10% from the measured ones, and within 25% four times in five, though small ones can be far off."}, "notes": ["The gradients are for atoms at rest. Vzz is the tensor's principal value of largest size. A coupling is the size of eQVzz/h, for the isotope's tabulated quadrupole moment Q (Stone, IAEA, INDC(NDS)-0833, 2021). A site's number counts its element's sites in the structure's order.", "Spin–orbit coupling is left out, which can move the gradients at and beside Sn. In our tests it moved some heavy elements' by next to nothing, and Bi's in Bi₂Se₃ by over half."], "structure": {"cell": {"a": 13.53, "b": 4.649, "c": 8.065, "beta": 126.5}, "sites": [["Ba", "2a", 0, 0, 0], ["Ba", "2a", 0.4919, 0, 0.4991], ["Ga", "2a", 0.192, 0, 0.8651], ["Sn", "2a", 0.2842, 0, 0.6391], ["Sn", "2a", 0.7014, 0, 0.3718], ["Sn", "2a", 0.776, 0, 0.0972]], "relaxed_in": "r²SCAN", "starting_structure": "a calculated one from the Alexandria database"}, "values": {"sites": {"Ba1": {"Vzz_1e21_V_per_m2": 3.35, "asymmetry": 0.18, "isotope": "137Ba", "quadrupole_coupling_size_MHz": 19.1, "highest_NQR_line_MHz": 9.6}, "Ba2": {"Vzz_1e21_V_per_m2": 2.22, "asymmetry": 0.68, "isotope": "137Ba", "quadrupole_coupling_size_MHz": 12.6, "highest_NQR_line_MHz": 6.8}, "Ga": {"Vzz_1e21_V_per_m2": 1.57, "asymmetry": 0.36, "Vzz_axis": "at 69° to its shortest bond (to Sn)", "isotope": "69Ga", "quadrupole_coupling_size_MHz": 6.48, "highest_NQR_line_MHz": 3.31}, "Sn1": {"Vzz_1e21_V_per_m2": -9.37, "asymmetry": 0.79}, "Sn2": {"Vzz_1e21_V_per_m2": -9.29, "asymmetry": 0.01}, "Sn3": {"Vzz_1e21_V_per_m2": 9.21, "asymmetry": 0.21}}}, "ground_state": {"method": "r²SCAN", "program": "dft", "energy_above_hull_meV_per_atom": 18, "magnetic_order": "none"}, "notes_on_the_results": {"notes": ["By Löwdin's projections, Ga's p orbital along the axis of Vzz holds 0.75 electrons, and the two across it 0.72 each on average. These counts move charge from anions to cations, so they compare only between sites with like neighbours, and to about 0.03 electron. In our tests an imbalance of under 0.2 electron followed the gradient poorly.", "At Ba1, Ba2, Sn1, Sn2 and Sn3, a coarser mesh of k-points may change the gradient by up to a quarter, or by 0.04 × 10²¹ V/m² where it is small."]}, "run_times": {"this_property": ["r²SCAN single point with electric field gradients, 2 runs (6 atoms): 22 s (864 k-points) and 35 s (1,944 k-points) on 16 vCPUs (AMD EPYC).", "r²SCAN single point (6 atoms, 432 k-points): 28 s on 4 vCPUs (AMD EPYC).", "Together these used 17 vCPU-minutes."]}}